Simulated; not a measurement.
{"formula": "Pd2Au8Zn", "space_group": "C2/m", "property": "orbital make-up of the electronic states", "method": {"name": "r²SCAN, with Löwdin's projections of the states", "program": "our DFT code", "known_error": "In our tests on 61 crystals, our DFT code and VASP agreed within 0.05 eV on a centre and 1 point on a share nine times in ten, but another choice of orbitals often changes a share by 10 to 60% of itself, and typically moves a centre by 0.1 eV, or by 0.3 for an early metal's d and 0.7 for a metal's p."}, "notes": ["Our DFT code projects the states on free atoms' orbitals, made orthogonal by Löwdin's method, and our own script averages over energy, so counts and shares are approximate.", "A shell's centre is the mean energy of the middle 80% of its filled states, over all its element's atoms, and its marks are the means around their 10% and 90% points. Its count includes its share of the bonds, so a formally empty shell has one too.", "In our tests against measurement (in arXiv:1505.05245 and arXiv:2007.11150), r²SCAN put the d states of Zn and Cd 1.6 to 3.2 eV too high.", "Energies are from the Fermi level, and states are counted down to −12 eV, or −17 for Zn 3d. A shell may have gaps between its marks, so its centre is a mean and needn't be a level. Weight in a distant band can pull a mark far out, and the centre too.", "Densities of states are of both spins, and are converged to about 5%, except beside narrow peaks and in dips. Those at the Fermi level are averaged over about 0.1 eV, so beside a steep edge they take in its tail.", "These states are calculated without spin–orbit coupling, which would split Au 5d."], "caution": "Some of these results are doubtful; see the notes after them.", "structure": {"cell": {"a": 14.488, "b": 4.106, "c": 6.424, "beta": 106.16}, "sites": [["Pd", "4i", 0.2744, 0, 0.364], ["Au", "4i", 0.0927, 0, 0.4476], ["Au", "4i", 0.1798, 0, 0.9107], ["Au", "4i", 0.3627, 0, 0.8157], ["Au", "4i", 0.4549, 0, 0.268], ["Zn", "2a", 0, 0, 0]], "relaxed_in": "r²SCAN", "starting_structure": "a calculated one from the Alexandria database"}, "values": {"filled_shells": {"Pd 4d": {"electrons_per_atom": 9.5, "centre_eV": -2.24, "lower_mark_eV": -5.0, "upper_mark_eV": -0.9}, "Au 5d": {"electrons_per_atom": 9.8, "centre_eV": -4.43, "lower_mark_eV": -6.3, "upper_mark_eV": -2.2}, "Zn 3d": {"electrons_per_atom": 10.0, "centre_eV": -7.79, "lower_mark_eV": -7.9, "upper_mark_eV": -6.8}}, "states_at_the_fermi_level_per_eV_per_atom": 0.31, "mean_states_per_eV_per_atom_in_ranges_from_the_fermi_level": {"−1.5 to 0 eV": 0.69, "−0.3 to 0 eV": 0.32, "0 to 0.3 eV": 0.32, "0 to 1.5 eV": 0.29}, "shares_at_the_fermi_level_percent": {"Pd 4d": 22, "Au 5d": 21, "the rest": 56}, "states_at_the_fermi_level_per_eV_per_atom_of_its_element": {"Pd 4d": 0.38, "Au 5d": 0.092, "Zn 3d": 0.005}}, "ground_state": {"method": "r²SCAN", "program": "our DFT code", "energy_above_hull_meV_per_atom": 36, "magnetic_order": "none"}, "notes_on_the_results": {"notes": ["Within 1.5 eV of the Fermi level the density of states, per eV and atom and averaged over about 0.1 eV, is highest (1.49) at −1.25 eV. Within 1.5 eV of the Fermi level it is lowest (0.26) at +1.05 eV.", "The rest of the states lies in shells that aren't named, such as most elements' outer s, or in no orbital, as between the atoms. At the Fermi level it is so large that the named shells are a poor description. Most metals' empty p shells aren't projected on, so their neighbours' counts and shares take in part of that weight."]}, "run_times": {"this_property": ["Our DFT code, r²SCAN single point with density of states (11 atoms, 486 k-points, 3,179-point k-mesh for the density of states): 88 s on 16 vCPUs (AMD EPYC)."]}}